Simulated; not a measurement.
{"formula": "Sc6Co2Al", "space_group": "Immm", "property": "magnetic ground state among collinear orders", "method": {"name": "r²SCAN", "program": "dft", "known_error": "On metals of V to Ni other than oxides and halides in our tests, it told rightly whether a magnet has a net moment or is an antiferromagnet in 82 of 96, made strong magnets' net moments 14% too large on average, and gave moments to 13 of 22 that have no magnetic order. Its competing phases and elements may have used any of our builds. Put on one zero, their energies agreed within 0.13 meV per atom in nine of ten, but about one magnetic run in fifty ended in another state."}, "notes": ["The moments are spins alone, and a site's is that within a sphere whose radius is about 0.4 of its atom's shortest bond.", "A label such as Sc1 counts that element's sites, in the structure's order.", "r²SCAN puts the magnetic metals Cr, Fe and Co too low in energy beside many of their compounds, so one that has been made can seem unstable, most of all where that element is among its competing phases.", "Plain r²SCAN's moments in the antiferromagnetic metals that we tested were about right where the measured ones are large, but 1 to 2 μB too high where those are about 2 μB or less. Plain r²SCAN also gives moments, small or large, to many metals that have no magnetic order."], "caution": "Some of these results are doubtful; see the notes after them.", "values": {"magnetic_order": "antiferromagnetic", "kind_of_order_is_decided_in_this_method": false, "net_moment_μB_per_formula_unit": 0.0, "site_moments_μB": {"Sc1": [0.06, -0.06], "Sc2": [0.06, -0.06], "Co1": [0.33, -0.33], "Co2": [0.26, -0.26]}, "list_of_orders": [{"order": "the ground state's order (spins opposed in all of the Co1–Co2 pairs at 5.37 Å and all of the Co2–Co2 pairs at 6.64 Å)", "energy_meV_per_magnetic_atom": -1.2}, {"order": "spins opposed in half of the Co1–Co2 pairs at 5.37 Å and half of the Co2–Co2 pairs at 6.64 Å", "energy_meV_per_magnetic_atom": -0.6}, {"order": "parallel spins on Co1 and Co2 (0.2 μB on only 3/4 of the Co)", "energy_meV_per_magnetic_atom": -0.2}, {"order": "parallel spins (0.2 μB on only half of the Co)", "energy_meV_per_magnetic_atom": 0}]}, "structure": {"cell": {"a": 8.671, "b": 8.832, "c": 9.206}, "sites": [["Sc", "8l", 0, 0.2968, 0.2386], ["Sc", "8m", 0.1926, 0, 0.1758], ["Sc", "8n", 0.2824, 0.3148, 0], ["Co", "4g", 0, 0.1635, 0], ["Co", "4i", 0, 0, 0.3805], ["Al", "2b", 0, 0.5, 0.5], ["Al", "2d", 0.5, 0, 0.5]], "relaxed_in": "r²SCAN", "starting_structure": "a calculated one from the Alexandria database"}, "ground_state": {"method": "r²SCAN", "program": "dft", "energy_above_hull_meV_per_atom": 13}, "notes_on_the_results": {"notes": ["By their coarse meshes of k-points, the list's energies can be several meV off.", "The magnetic order is undecided, since the lowest states are too close to rank with confidence. The values are for one of them. Spins are parallel out to 3.79 Å, and opposed in all of the Co1–Co2 pairs at 5.37 Å and in none at 5.88 Å. The spins form alternating (100) layers, 4.3 Å apart. DFT often gives a metal weak moments that the real one lacks, so this one's may not be real.", "This is the lowest state found from nine collinear starts. The list's distances and energies, per Co, are from rougher runs with fewer k-points, on the structure relaxed from parallel spins. With the full k-points, and relaxed only where that promised a gain, this state lies 1.3 meV per Co below the state that is the list's zero. Relaxing this order promised next to no gain, so its structure is the one to which the parallel start relaxed. The list leaves out further states, from +0.3 up."]}}